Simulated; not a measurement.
{"fragment": "CO", "formula": "CO", "face": "δ-Ni₂Si(100)", "about": "Part of a network of reactions for the thermal atomic layer deposition of Ni2Si on itself. The slab was cut from the crystal at rev-vdW-DF2's lattice (a = 5.016, b = 3.715, c = 7.040 Å), and is 6.9 Å thick, with its lowest 44% of atoms held and Ni outermost. In rev-vdW-DF2 it had the lowest surface energy, by only 1 to 3%, of 57 endings of 9 low-index faces that aren't polar, each in its smallest cell, at chemical potentials midway between those of the film's equilibria with its two neighbouring solids. In rev-vdW-DF2's tests of this slab with Cl, CO and an adatom, a finer k-mesh than the energies' moved an energy of adsorption by up to 0.007 eV (0.5%), a wider cell (where the site was the same) by 0.009 eV (0.7%), and more held layers by 0.07 eV (5.0%), where the percentages are of those energies' mean size. The film is taken to be this form of the crystal, though it may grow in another, or be amorphous.", "method": "Plane-wave PAW DFT. rev-vdW-DF2 made the structures and vibrations, from starts that learned potentials proposed, and r²SCAN+rVV10, optB88-vdW and RPBE are single points on those structures. optB88-vdW is close kin to rev-vdW-DF2, so their agreement shows little, and RPBE has no dispersion, so it binds large fragments too weakly. A star marks what is adsorbed. Each fragment is alone in its cell on a clean face, where a film that grows is crowded and rough. Energies are electronic, with no zero-point energy unless they say so. The slab is Ni48Si24, with its lowest 32 atoms held, in a cell of 1.05 nm² by 22.5 Å, with a dipole correction. Its k-mesh is 2×2 shifted for structures and 3×3 for energies, which are extrapolated from a Gaussian smearing of 0.2 eV. Each energy had a search for lower electronic states. rev-vdW-DF2's also tested for a magnet, and the other methods have spin only where it found one. Free molecules and solids were relaxed in rev-vdW-DF2 too, in cells and meshes of their own, and each method has one cutoff for them and the slab. Atoms count as bonded within 1.22 times the sum of their covalent radii plus 0.1 Å, and hollows of different stacking aren't told apart. Wavenumbers are with the slab held still, so by the reduced mass the stretch of a bond to one of its atoms is too low, by up to about half where that atom is much the lighter.", "search": "The learned potential PET-MAD relaxed 40 starts, which were made by docking it at random sites. It then tried 16 changes to the lowest. Another learned potential relaxed 48 more starts. DFT relaxed 4 of the proposed structures.", "known_errors": ["Against 9 binding energies of H, O and small molecules on Ru, Rh and Ir, derived from measurements, the mean absolute error was 0.33 eV (29% of the mean size) in rev-vdW-DF2, 0.49 (43%) in r²SCAN+rVV10, 0.33 (29%) in optB88-vdW and 0.29 (25%) in RPBE. In rev-vdW-DF2, all of them were too strong. RPBE's error is mostly that of NH₃ and two alkanes, which it binds too weakly or not at all. In rev-vdW-DF2, 7 differences between them of over 0.2 eV (0.61 on average) were 25% off, and 100% had the right sign. So rev-vdW-DF2 missed our pass mark (0.2 eV and 25%, with differences under 50% off and 85% right in sign). Trends between faces are barely tested. No measured case had a halogen, a precursor or a large ligand, or was on Mo or a compound.", "A random 75 early fragments were searched again, about three times as hard and from another seed. In rev-vdW-DF2 that found a state over 0.1 eV lower (3% of a mean formation energy) in 6 of them, by at most 0.8 eV. The larger ones among them had had about 50 to 65 starts on PET-MAD, where later ones have 112."], "adsorption_energy_eV": {"reaction": "CO(g) → CO*", "rev-vdW-DF2": -1.84, "r²SCAN+rVV10": -2.01, "optB88-vdW": -1.78, "RPBE": -1.5, "range": "0.51 eV, 29% of their mean size (0.23 eV without RPBE)", "signs": "agree"}, "formation_energy_eV": {"reaction": "CH4(g) + H2O(g) → CO* + 3 H2(g)", "rev-vdW-DF2": 0.92, "r²SCAN+rVV10": 1.06, "optB88-vdW": 0.85, "RPBE": 1.21, "range": "0.36 eV, 36% of their mean size (0.21 eV without RPBE)", "signs": "agree"}, "desorption": {"about": "Whole, by detailed balance with an ideal gas, assuming that every collision sticks with no barrier, on 15 sites a nm². It may react sooner. The adsorbate's atoms vibrate harmonically on a rigid slab, with imaginary modes and those under 50 cm⁻¹ raised to that, which understates the entropy of what is loosely bound.", "°C": [200, 300, 400], "rev-vdW-DF2_zero_point_change_on_adsorbing_eV": 0.07, "free_energy_of_adsorption_at_10_Pa_eV": {"rev-vdW-DF2": [-0.7, -0.48, -0.25], "r²SCAN+rVV10": [-0.87, -0.65, -0.43], "optB88-vdW": [-0.65, -0.43, -0.2], "RPBE": [-0.37, -0.15, 0.08]}, "log10_rate_constant_per_s": {"rev-vdW-DF2": [-3.3, 0.0, 2.2], "r²SCAN+rVV10": [-5.1, -1.6, 0.9], "optB88-vdW": [-2.7, 0.4, 2.6], "RPBE": [0.2, 2.9, 4.7], "range": [5.3, 4.5, 3.8], "range_without_RPBE": [2.4, 2.0, 1.7]}}, "in_rev-vdW-DF2": {"bonded": "C to 1 Ni", "bonds_to_the_slab_Å": {"C1–Ni(s)": [1.77]}, "own_bonds_Å": {"C1–O2": 1.15}, "bader_charge_e": -0.18, "bader_charges_e": {"C1": 0.93, "O2": -1.1}, "work_function_eV": {"clean": 4.95, "with_it": 5.13}, "d_band_centre_of_the_bonded_atoms_when_clean_eV": -1.33, "largest_move_of_a_slab_atom_Å": 0.1, "wavenumbers_cm-1": "42 46 370 381 407 2022", "poses_and_their_eV_above_it_on_the_structures_mesh": [["C to 1 Ni", 0.0], ["C to 2 Ni", 0.34], ["C to 1 Ni", 0.34]], "structure_Å": "C1 0.00 0.00 1.87; O2 -0.01 -0.01 3.02; Ni(s) 0.02 0.02 0.10"}, "run_times": ["a search for a fragment's poses with the learned potential PET-MAD (74 atoms): 213 s on 16 vCPUs (AMD EPYC).", "relaxations with a learned potential, and not DFT (74 atoms): 10 s on one shared H100.", "rev-vdW-DF2 relaxation of a slab, 5 runs (72 to 74 atoms): 23 to 254 s each on 16 vCPUs (AMD EPYC, Intel Xeon).", "rev-vdW-DF2 single point on a slab, with a search for lower electronic states, 3 runs (72 to 74 atoms): 21 to 308 s each on 16 vCPUs (AMD EPYC).", "r²SCAN+rVV10 single point on a slab, with a search for lower electronic states, 2 runs (72 to 74 atoms): 89 to 110 s each on 16 vCPUs (AMD EPYC).", "optB88-vdW single point on a slab, with a search for lower electronic states, 2 runs (72 to 74 atoms): 32 to 158 s each on 16 vCPUs (AMD EPYC, Intel Xeon).", "RPBE single point on a slab, with a search for lower electronic states, 2 runs (72 to 74 atoms): 26 to 369 s each on 16 vCPUs (AMD EPYC, Intel Xeon).", "rev-vdW-DF2 force constants of an adsorbate by finite differences in the DFT code (74 atoms): 245 s on 16 vCPUs (Intel Xeon)."]}